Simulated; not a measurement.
{"formula": "YTaO4", "space_group": "P2/c", "property": "point defect", "of": {"defect": "O vacancy", "site": ["O", "4g", 0.2683, 0.4367, 0.9925]}, "method": {"name": "HSE06 supercell at one k-point, with the atoms held where r²SCAN left them after a search in PBEsol, and corrected for its size", "program": "VASP 6.6.1, with our DFT code for the band gap and the permittivities, and pydefect 0.10.1 for the correction", "known_error": "Seven anion vacancies' levels were 0.5 eV from measured ones on average."}, "notes": ["Charges from +2 to −2 were calculated, in a supercell of 72 atoms whose images lie 9.5 Å apart. There, at one mean-value k-point, away from Γ, VASP relaxed twelve defect structures with PBEsol, and then, with r²SCAN, the best at each charge that the defect held. A relaxation stops, often at its first step in the second functional, once it is predicted to gain under 4 meV more in the first or 8 meV in the second, and that gain is counted. One that runs out of steps may have up to 50 meV left. The size correction (after Kumagai and Oba) uses a static permittivity of 13 to 21 by axis. Of two sites it is on the one that is lowest at a charge of +2, by 0.22 eV in PBEsol. Its other charges were started only there, and on another site its levels may differ.", "The remaining notes are on the crystal's structure and ground state.", "In a wide-gap oxide of Ti, V, Nb, Ta, Mo or W, the gap in r²SCAN is typically 0 to 15% below the measured edge of absorption, by our tests."], "caution": "Some of these results are doubtful; see the notes after them.", "values": {"host_band_gap_eV": 5.67, "stable_charges": [2, 0, -1, -2], "further_charges_may_be_stable": true, "transition_levels": [{"charges": "+2/0", "above_valence_band_eV": 3.75, "below_conduction_band_eV": 1.92}, {"charges": "0/-1", "above_valence_band_eV": 5.02, "below_conduction_band_eV": 0.66}, {"charges": "-1/-2", "above_valence_band_eV": 5.31, "below_conduction_band_eV": 0.37}]}, "structure": {"cell": {"a": 5.115, "b": 5.459, "c": 5.305, "beta": 96.46}, "sites": [["Y", "2e", 0, 0.234, 0.25], ["Ta", "2f", 0.5, 0.6947, 0.25], ["O", "4g", 0.2512, 0.0841, 0.5994], ["O", "4g", 0.2683, 0.4367, 0.9925]], "relaxed_in": "r²SCAN", "starting_structure": "a measured one from the Crystallography Open Database"}, "ground_state": {"method": "r²SCAN", "program": "our DFT code", "energy_above_hull_meV_per_atom": 0, "magnetic_order": "none"}, "notes_on_the_results": {"notes": ["VASP then ran HSE06 on five of the defect's structures and on the perfect cell, with the atoms held. Those are the states that were stable in r²SCAN or might become so, and the hybrid hasn't tested any other charge. The valence-band top is the perfect cell's highest level, moved by r²SCAN's step from its k-point to the true top, and the gap of 5.7 eV is HSE06's by our DFT code. These values leave out spin–orbit coupling, which narrows the ground state's gap by 0.03 eV.", "As the Fermi level rises through the gap, the defect's charge goes from +2 to 0, then −1, then −2. (+2/0) lies 3.75 eV above the valence-band top and 1.92 eV below the conduction-band bottom. It takes more than one electron at once, but there the charge +1 lies 0.00 eV higher, so near that a negative U isn't shown. (0/−1) lies 5.02 eV above the valence-band top and 0.66 eV below the conduction-band bottom. (−1/−2) lies 5.31 eV above the valence-band top and 0.37 eV below the conduction-band bottom.", "Counting from the valence-band top, the study from r²SCAN's energies, in the same gap, has (+2/+1) at 3.68 eV; (+1/0) at 3.76 eV; (0/−1) at 4.94 eV; (−1/−2) at 5.29 eV.", "At a charge of +2, its 2 nearest Ta (at first 1.98 to 2.21 Å away) move by 0.1 to 0.5 Å outwards, and its nearest Y (at first 2.32 Å away) moves about 0.15 Å outwards. At a charge of 0, its 2 nearest Ta (at first 1.98 to 2.21 Å away) move about 0.05 Å inwards, and its nearest Y (at first 2.32 Å away) moves by under 0.05 Å on average. At a charge of −1, with one unpaired electron and 65% of the atoms' spin on two Ta, its 2 nearest Ta (at first 1.98 to 2.21 Å away) move about 0.15 Å inwards, and its nearest Y (at first 2.32 Å away) moves by under 0.05 Å on average. At a charge of −2, its 2 nearest Ta (at first 1.98 to 2.21 Å away) move about 0.2 Å inwards, and its nearest Y (at first 2.32 Å away) moves about 0.05 Å inwards.", "In the study in r²SCAN, the last electron at a charge of −2 is bound hardly more deeply, if at all, than one that traps itself in the perfect crystal, which gains 0.49 eV with its self-interaction avoided. So it may belong or pass to the host, and that charge may not be stable. In such a compound of Ta, HSE06's gap may be too wide as well as too narrow, and the levels' depths err with it."]}, "run_times": {"this_property": ["Our DFT code, r²SCAN single point (12 atoms, 72 k-points): 7 s on 4 vCPUs (AMD EPYC).", "Our DFT code, HSE06 single point with band energies (12 atoms, 40 k-points, bands at 4 k-points): 84 s on 16 vCPUs (Intel Xeon).", "Our DFT code, r²SCAN single point with band energies (12 atoms, 126 k-points, bands at 4 k-points): 8 s on 4 vCPUs (AMD EPYC).", "Our DFT code, r²SCAN DFPT Γ-point phonons, permittivity and Born charges with their ground state (12 atoms, 72 k-points, further k-points of its own for the field's response): 16 s on 16 vCPUs (AMD EPYC).", "pydefect, finite-size charge corrections, 17 runs: 2 to 3 s each on 4 vCPUs, summing to 39 s.", "Its runs, timed or not, include those on the perfect crystal, and the semilocal search for the defect's structures."]}}